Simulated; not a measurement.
{"formula": "NaLaCdBr6", "space_group": "P-31c", "property": "spin–orbit splittings at the band edges", "method": {"name": "r²SCAN with spin–orbit coupling", "program": "dft", "known_error": "In our tests on 11 semiconductors with no atom heavier than tellurium, r²SCAN's split-off energies were typically 5% under the measured ones (in Carrier and Wei, arXiv:cond-mat/0403409), while its gaps are usually too narrow, and its spin splittings have had only one test against measurement (Sakano et al., arXiv:1205.3005)."}, "notes": ["The bands, and so the gap, were made self-consistent with spin–orbit coupling, with no atom moved.", "The crystal has an inversion, which with time reversal keeps every level twofold, so no band's spins are split.", "The remaining notes are on the crystal's structure and ground state.", "The gap of a halide in r²SCAN+rVV10 is typically 25 to 35% too narrow, by our tests."], "values": {"r²SCAN_gap_without_the_coupling_eV": 3.98, "r²SCAN_gap_with_the_coupling_eV": 3.89, "valence_top_at": "Γ", "conduction_bottom_at": "Γ", "valence_spin_splitting_meV": 0, "valence_spin_splitting_coefficient_α_eV_Å": 0, "conduction_spin_splitting_meV": 0, "conduction_spin_splitting_coefficient_α_eV_Å": 0}, "structure": {"cell": {"a": 7.194, "c": 12.945}, "sites": [["Na", "2b", 0, 0, 0], ["La", "2c", "1/3", "2/3", 0.25], ["Cd", "2d", "2/3", "1/3", 0.25], ["Br", "12i", 0.0178, 0.3539, 0.6246]], "relaxed_in": "r²SCAN+rVV10", "starting_structure": "a calculated one from the Alexandria database"}, "ground_state": {"method": "r²SCAN+rVV10", "program": "dft", "energy_above_hull_meV_per_atom": 66, "magnetic_order": "none"}, "notes_on_the_results": {"notes": ["Without the coupling, neither edge is a threefold level that lies clear of the other bands, so no split-off energy is given."]}, "run_times": {"this_property": ["r²SCAN single point, 2 runs (18 atoms): 17 s (32 k-points) and 20 s (75 k-points) on 4 vCPUs (Intel Xeon).", "r²SCAN single point with band energies (18 atoms, 32 k-points, bands at 24 k-points): 12 s on 16 vCPUs (Intel Xeon).", "r²SCAN single point with band energies (18 atoms, 32 k-points, bands at 15 k-points): 26 s on 4 vCPUs (Intel Xeon).", "r²SCAN+SOC single point with band energies (18 atoms, 32 k-points, with a search for the band edges over many further k-points): 22 s on 16 vCPUs (Intel Xeon).", "Together these used 13 vCPU-minutes."]}}